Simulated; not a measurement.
{"formula": "TaMoO5", "space_group": "C2/c", "property": "infrared spectrum", "method": {"name": "r²SCAN+U (U = 2.7 eV on Mo), from the harmonic vibrations at Γ and the Born charges, with those charges from Berry phases, and with the electronic permittivity in HSE06", "program": "dft", "known_error": "In our tests of r²SCAN on 200 measured infrared and Raman lines of 41 crystals, half of the frequencies were within 1.6% and nine in ten within 7%, soft ones worst, but no intensity was compared with a measurement; none of those tests was on a magnet."}, "notes": ["In our tests HSE06's electronic permittivity was 5% below the measured one in MnO, and 7 to 25% below PBEsol+U's in four oxides.", "By symmetry, the optical modes are 8Ag + 10Bg, seen in Raman spectra alone; and 10Au + 11Bu, seen in infrared spectra alone.", "Only a few kinds of bond are examined in naming a mode's motion, so it may also stretch others.", "The lines are at their harmonic, transverse frequencies, and a negative one is imaginary. Stability away from Γ wasn't calculated. Intensities are areas, averaged over directions and for a mole of the formula as it's written. A relative one has the largest as 100, and is null where symmetry forbids the line. Brackets give the direction of the field that is absorbed. Only the main shares of the kinetic energy are given.", "The values leave out spin–orbit coupling.", "The remaining notes are on the crystal's structure and ground state.", "The gap in r²SCAN+U may be too narrow, but a U on Mo or W can also open a gap in a crystal that is really a metal.", "r²SCAN+U can choose the wrong magnetic order, or give one to a crystal that really has none.", "A U can give moments to a compound with one d electron that really has none, as it does the metal SrVO₃, and VO₂, whose ions really pair."], "caution": "Some of these results are doubtful; see the notes after them.", "structure": {"cell": {"a": 8.416, "b": 6.228, "c": 7.149, "beta": 115.06}, "sites": [["Ta", "4e", 0, 0.4705, 0.25], ["Mo", "4a", 0, 0, 0], ["O", "4e", 0, 0.1411, 0.25], ["O", "8f", 0.0171, 0.3168, 0.9534], ["O", "8f", 0.2424, 0.0309, 0.6309]], "relaxed_in": "r²SCAN+U (U = 2.7 eV on Mo)", "starting_structure": "a calculated one from the Alexandria database"}, "values": {"infrared_active_lines": 21, "strongest_line_cm-1": null, "as_calculated_for_the_unstable_structure": {"strongest_line_cm-1": null, "its_intensity_km_per_mol": null, "total_intensity_km_per_mol": 18010, "highest_polar_longitudinal_frequency_cm-1": 985, "lines": [{"frequency_cm-1": -167, "symmetry": "Bu (⊥ b)", "relative_intensity": 100, "raman_active": false, "kinetic_energy": "O 76%, Ta 21%", "motion": "stretches Ta–O and Mo–O"}, {"frequency_cm-1": 91, "symmetry": "Bg", "relative_intensity": null, "raman_active": true, "kinetic_energy": "O 70%, Ta 30%"}, {"frequency_cm-1": 98, "symmetry": "Bg", "relative_intensity": null, "raman_active": true, "kinetic_energy": "O 54%, Ta 46%"}, {"frequency_cm-1": 110, "symmetry": "Bu (⊥ b)", "relative_intensity": 2, "raman_active": false, "kinetic_energy": "Mo 40%, O 31%, Ta 29%"}, {"frequency_cm-1": 124, "symmetry": "Bg", "relative_intensity": null, "raman_active": true, "kinetic_energy": "O 97%"}, {"frequency_cm-1": 142, "symmetry": "Au (∥ b)", "relative_intensity": 18, "raman_active": false, "kinetic_energy": "O 87%"}, {"frequency_cm-1": 148, "symmetry": "Ag", "relative_intensity": null, "raman_active": true, "kinetic_energy": "Ta 83%, O 17%"}, {"frequency_cm-1": 165, "symmetry": "Bu (⊥ b)", "relative_intensity": 0, "raman_active": false, "kinetic_energy": "O 64%, Mo 23%"}, {"frequency_cm-1": 175, "symmetry": "Ag", "relative_intensity": null, "raman_active": true, "kinetic_energy": "O 87%"}, {"frequency_cm-1": 187, "symmetry": "Au (∥ b)", "relative_intensity": 6, "raman_active": false, "kinetic_energy": "O 83%, Mo 15%"}, {"frequency_cm-1": 192, "symmetry": "Bu (⊥ b)", "relative_intensity": 13, "raman_active": false, "kinetic_energy": "O 70%, Mo 30%"}, {"frequency_cm-1": 202, "symmetry": "Bg", "relative_intensity": null, "raman_active": true, "kinetic_energy": "Ta 91%"}, {"frequency_cm-1": 220, "symmetry": "Bu (⊥ b)", "relative_intensity": 2, "raman_active": false, "kinetic_energy": "O 69%, Mo 26%"}, {"frequency_cm-1": 237, "symmetry": "Au (∥ b)", "relative_intensity": 1, "raman_active": false, "kinetic_energy": "O 82%"}, {"frequency_cm-1": 271, "symmetry": "Au (∥ b)", "relative_intensity": 1, "raman_active": false, "kinetic_energy": "Mo 72%, O 19%"}, {"frequency_cm-1": 287, "symmetry": "Bu (⊥ b)", "relative_intensity": 3, "raman_active": false, "kinetic_energy": "Mo 54%, O 45%"}, {"frequency_cm-1": 290, "symmetry": "Ag", "relative_intensity": null, "raman_active": true, "kinetic_energy": "O 99%"}, {"frequency_cm-1": 298, "symmetry": "Au (∥ b)", "relative_intensity": 0, "raman_active": false, "kinetic_energy": "Mo 64%, O 24%"}, {"frequency_cm-1": 343, "symmetry": "Au (∥ b)", "relative_intensity": 2, "raman_active": false, "kinetic_energy": "Mo 68%, O 19%"}, {"frequency_cm-1": 344, "symmetry": "Bu (⊥ b)", "relative_intensity": 3, "raman_active": false, "kinetic_energy": "O 89%"}, {"frequency_cm-1": 355, "symmetry": "Bg", "relative_intensity": null, "raman_active": true, "kinetic_energy": "O 89%"}, {"frequency_cm-1": 357, "symmetry": "Ag", "relative_intensity": null, "raman_active": true, "kinetic_energy": "O 100%"}, {"frequency_cm-1": 359, "symmetry": "Bu (⊥ b)", "relative_intensity": 0, "raman_active": false, "kinetic_energy": "Mo 55%, Ta 23%, O 22%"}, {"frequency_cm-1": 387, "symmetry": "Bg", "relative_intensity": null, "raman_active": true, "kinetic_energy": "O 83%, Ta 17%"}, {"frequency_cm-1": 416, "symmetry": "Au (∥ b)", "relative_intensity": 0, "raman_active": false, "kinetic_energy": "O 80%, Mo 19%"}, {"frequency_cm-1": 418, "symmetry": "Ag", "relative_intensity": null, "raman_active": true, "kinetic_energy": "O 98%"}, {"frequency_cm-1": 439, "symmetry": "Bg", "relative_intensity": null, "raman_active": true, "kinetic_energy": "O 100%"}, {"frequency_cm-1": 511, "symmetry": "Au (∥ b)", "relative_intensity": 33, "raman_active": false, "kinetic_energy": "O 95%", "motion": "stretches Ta–O and Mo–O"}, {"frequency_cm-1": 515, "symmetry": "Ag", "relative_intensity": null, "raman_active": true, "kinetic_energy": "O 100%", "motion": "stretches Ta–O"}, {"frequency_cm-1": 529, "symmetry": "Bu (⊥ b)", "relative_intensity": 40, "raman_active": false, "kinetic_energy": "O 95%", "motion": "stretches Mo–O and Ta–O"}, {"frequency_cm-1": 548, "symmetry": "Bu (⊥ b)", "relative_intensity": 43, "raman_active": false, "kinetic_energy": "O 97%", "motion": "stretches Mo–O and Ta–O"}, {"frequency_cm-1": 567, "symmetry": "Au (∥ b)", "relative_intensity": 0, "raman_active": false, "kinetic_energy": "O 93%", "motion": "stretches Ta–O and Mo–O"}, {"frequency_cm-1": 628, "symmetry": "Bg", "relative_intensity": null, "raman_active": true, "kinetic_energy": "O 100%", "motion": "stretches Mo–O and Ta–O"}, {"frequency_cm-1": 661, "symmetry": "Ag", "relative_intensity": null, "raman_active": true, "kinetic_energy": "O 99%", "motion": "stretches Ta–O and Mo–O"}, {"frequency_cm-1": 666, "symmetry": "Bu (⊥ b)", "relative_intensity": 2, "raman_active": false, "kinetic_energy": "O 98%", "motion": "stretches Mo–O"}, {"frequency_cm-1": 673, "symmetry": "Bg", "relative_intensity": null, "raman_active": true, "kinetic_energy": "O 100%", "motion": "stretches Mo–O"}, {"frequency_cm-1": 862, "symmetry": "Au (∥ b)", "relative_intensity": 5, "raman_active": false, "kinetic_energy": "O 96%", "motion": "stretches Ta–O and Mo–O"}, {"frequency_cm-1": 901, "symmetry": "Bg", "relative_intensity": null, "raman_active": true, "kinetic_energy": "O 99%", "motion": "stretches Mo–O and Ta–O"}, {"frequency_cm-1": 931, "symmetry": "Ag", "relative_intensity": null, "raman_active": true, "kinetic_energy": "O 100%", "motion": "stretches Ta–O and Mo–O"}]}}, "ground_state": {"method": "r²SCAN+U", "program": "dft", "energy_above_hull_meV_per_atom": 58, "magnetic_order": "ferromagnetic", "kind_of_order_is_decided_in_this_method": false}, "notes_on_the_results": {"notes": ["The mode at 167i cm⁻¹ would give the strongest line if its frequency were real. No line or strength counts as a value, since the structure is unstable.", "The Born charges, as means over directions and each element's atoms, are 8.23 for Ta, 7.95 for Mo and −3.24 for O. A line's dipole needn't follow from the mean Born charges, since their principal values run from 6.66 to 10.87 for Ta, from 5.52 to 10.26 for Mo and from −8.23 to −1.19 for O.", "An imaginary frequency means that in r²SCAN+U the crystal would distort along that vibration. Moving the atoms along the vibration at 167i cm⁻¹ would lower the space group to Cc.", "The remaining notes are on the crystal's structure and ground state.", "The magnetic order is undecided, since the lowest states are too close to rank with confidence.", "The gap depends on the order: in r²SCAN+U and on the same k-points, another state, with opposed spins and no net moment, has a gap that is 0.33 eV wider."]}, "run_times": {"this_property": ["r²SCAN+U finite-difference Γ-point phonons with their ground state (14 atoms, 144 k-points, spin-polarised): 4.2 min on 16 vCPUs (AMD EPYC).", "r²SCAN+U single point with Berry-phase polarisation, 22 runs (14 atoms, 294 k-points, spin-polarised): 16 to 86 s each on 16 vCPUs, summing to 17 min.", "HSE06 single point (14 atoms, 63 k-points, spin-polarised): 2.8 min on 16 vCPUs (Intel Xeon).", "HSE06 DFPT permittivity and Born charges with their ground state (14 atoms, 63 k-points, further k-points of its own for the field's response, spin-polarised): 6.6 min on 32 vCPUs (Intel Xeon).", "Together these used 9.9 vCPU-hours."]}}